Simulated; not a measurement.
{"formula": "C14H10F6N2", "space_group": "P-1", "property": "orbital make-up of the electronic states", "method": {"name": "r²SCAN+rVV10, with Löwdin's projections of the states", "program": "our DFT code", "known_error": "In our tests on 61 crystals, our DFT code and VASP agreed within 0.05 eV on a centre and 1 point on a share nine times in ten, but another choice of orbitals often changes a share by 10 to 60% of itself, and typically moves a centre by 0.1 eV, or by 0.3 for an early metal's d and 0.7 for a metal's p."}, "notes": ["Our DFT code projects the states on free atoms' orbitals, made orthogonal by Löwdin's method, and our own script averages over energy, so counts and shares are approximate.", "A shell's centre is the mean energy of the middle 80% of its filled states, over all its element's atoms, and its marks are the means around their 10% and 90% points. Its count includes its share of the bonds, so a formally empty shell has one too.", "Energies are from the valence-band top, and states are counted down to −12 eV. A shell may have gaps between its marks, so its centre is a mean and needn't be a level. Weight in a distant band can pull a mark far out, and the centre too.", "The shares of the highest filled and the lowest empty state are means over any states that are degenerate with them. Those within 0.3 eV can differ, since a flatter band nearby can outweigh that state.", "The rest of the states lies in shells that aren't named, such as most elements' outer s, or in no orbital, as between the atoms.", "The remaining notes are on the crystal's structure and ground state.", "In a crystal of molecules, the gap in r²SCAN+rVV10 was typically 35 to 45% narrower than by G₀W₀ in our tests."], "caution": "Some of these results are doubtful; see the notes after them.", "values": {"filled_shells": {"C 2p": {"electrons_per_atom": 2.5, "centre_eV": -5.47, "lower_mark_eV": -10.1, "upper_mark_eV": -2.3}, "H 1s": {"electrons_per_atom": 0.6, "centre_eV": -5.31, "lower_mark_eV": -9.1, "upper_mark_eV": -3.1}, "N 2p": {"electrons_per_atom": 3.4, "centre_eV": -4.04, "lower_mark_eV": -5.2, "upper_mark_eV": -3.1}, "F 2p": {"electrons_per_atom": 5.0, "centre_eV": -6.87, "lower_mark_eV": -10.4, "upper_mark_eV": -5.1}}, "shares_within_0.3_eV_of_the_valence_band_top_percent": {"C 2p": 87, "H 1s": 10, "N 2p": 1, "the rest": 2}, "shares_within_0.3_eV_of_the_conduction_band_bottom_percent": {"C 2p": 61, "N 2p": 27, "H 1s": 2, "F 2p": 1, "the rest": 10}, "shares_of_the_highest_filled_state_percent": {"C 2p": 87, "H 1s": 11, "the rest": 2}, "shares_of_the_lowest_empty_state_percent": {"C 2p": 58, "N 2p": 30, "H 1s": 1, "F 2p": 1, "the rest": 10}}, "structure": {"cell": {"a": 6.441, "b": 9.035, "c": 11.93, "alpha": 84.59, "beta": 78.91, "gamma": 72.32}, "sites": [["C", "2i", 0.0113, 0.4933, 0.3613], ["C", "2i", 0.027, 0.3629, 0.1506], ["C", "2i", 0.0678, 0.2027, 0.4142], ["C", "2i", 0.0645, 0.1357, 0.3001], ["C", "2i", 0.1039, 0.8928, 0.1301], ["C", "2i", 0.1637, 0.3372, 0.3468], ["C", "2i", 0.1748, 0.2579, 0.2308], ["C", "2i", 0.2036, 0.9677, 0.3041], ["C", "2i", 0.2283, 0.0753, 0.4692], ["C", "2i", 0.2282, 0.8605, 0.2276], ["C", "2i", 0.3005, 0.9473, 0.4069], ["C", "2i", 0.3711, 0.3417, 0.3756], ["C", "2i", 0.3879, 0.7014, 0.2311], ["C", "2i", 0.4109, 0.1946, 0.1647], ["H", "2i", 0.0033, 0.1829, 0.8604], ["H", "2i", 0.0997, 0.8469, 0.7193], ["H", "2i", 0.0903, 0.7465, 0.5315], ["H", "2i", 0.002, 0.0127, 0.1232], ["H", "2i", 0.2175, 0.8648, 0.049], ["H", "2i", 0.2719, 0.0874, 0.5502], ["H", "2i", 0.3146, 0.6142, 0.2122], ["H", "2i", 0.4133, 0.8391, 0.432], ["H", "2i", 0.4486, 0.6684, 0.3116], ["H", "2i", 0.4683, 0.3051, 0.8366], ["N", "2i", 0.1076, 0.383, 0.6239], ["N", "2i", 0.4689, 0.6541, 0.5968], ["F", "2i", 0.024, 0.2839, 0.0616], ["F", "2i", 0.0941, 0.4873, 0.1093], ["F", "2i", 0.1818, 0.5847, 0.7955], ["F", "2i", 0.4162, 0.1097, 0.0778], ["F", "2i", 0.4505, 0.8955, 0.769], ["F", "2i", 0.4958, 0.3111, 0.1212]], "relaxed_in": "r²SCAN+rVV10", "starting_structure": "a measured one from the Crystallography Open Database"}, "ground_state": {"method": "r²SCAN+rVV10", "program": "our DFT code", "energy_above_hull_meV_per_atom": 393, "magnetic_order": "none"}, "notes_on_the_results": {"notes": ["What a shell has below the lowest energy that is counted, as in the 2s bands of N, O and F, is left out, so its count can be short. That limit may run through a band here, so the marks and centres of C 2p and F 2p may depend on it.", "The remaining notes are on the crystal's structure and ground state.", "Its volume ends 9% smaller than in the measured structure from which it began. The calculation leaves out thermal and zero-point expansion."]}, "run_times": {"this_property": ["Our DFT code, r²SCAN+rVV10 single point with density of states (64 atoms, 36 k-points, 315-point k-mesh for the density of states): 3.3 min on 16 vCPUs (Intel Xeon)."]}}